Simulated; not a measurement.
{"title": "H* + H* → H₂(g), at two top atoms that face each other across a trough (In–H and As–H) on InAs(110)", "sort": "recombinative desorption", "process": "epitaxy on InAs from the vapour, or its doping, pretreatment or contamination", "equation": "H* + H* → H₂(g)", "surface": "InAs(110): unreconstructed, and the face of cleavage rather than the usual one of growth. It is clean but for the reacting site. The site is two top atoms that face each other across a trough (In and As), which each bear H. In the equation, * marks a group on the surface.", "series": [{"series": "recombinative desorption, as the crystal changes (reaction: H* + H* → H₂(g); face: (110); cover of the other sites: none; site: two top atoms that face each other across a trough)", "what_changes": "the crystal", "here": "InAs, at two top atoms that face each other across a trough (In–H and As–H)"}, {"series": "recombinative desorption, as the site changes (reaction: H* + H* → H₂(g); crystal: InAs; face: (110); cover of the other sites: none)", "what_changes": "the site", "here": "at two top atoms that face each other across a trough (In–H and As–H)"}, {"series": "recombinative desorption, as the reaction changes (crystal: InAs; face: (110); cover of the other sites: none; site: two top atoms that face each other across a trough)", "what_changes": "the reaction", "here": "H* + H* → H₂(g), at two top atoms that face each other across a trough (In–H and As–H)"}], "method": {"slab": "The slab has 5 atomic layers, and was built at the bulk's r²SCAN+rVV10 lattice constants. Its lowest layer is held, as is the underside's ending of H. The top's reconstruction and cover were chosen, and weren't tested against others. For this record DFT relaxed all but the 24 held atoms of the slab's 74 (In₃₀As₃₀H₁₄), in a periodic cell of 12.90 by 12.17 Å at 90° (1.57 nm²) that is 25 Å high.", "dft": "Plane-wave PAW DFT in our DFT code, with a cutoff of 510 eV (around which the plane waves fade out), a 2×2 mesh of k-points shifted from Γ by 0.5 and 0.5 of a step, Gaussian smearing of 0.02 eV and a dipole correction. Each gas is one molecule in a box, at the same cutoff. Structures were converged on r²SCAN+rVV10's own forces, to 0.03 eV/Å unless a doubt says otherwise, by our optimiser, in which a learned potential only chooses the next point. Each energy is then a single point with a search for lower electronic states, magnetic ones included. The values in HSE06-D3(BJ), rev-vdW-DF2, RPBE and ωB97M-V are such single points on r²SCAN+rVV10's structures, and not those methods' own minima or saddles. RPBE has no dispersion term, so can put a state that dispersion binds, as it does a large adsorbed molecule, far too high.", "search": "Paths were searched with the potential PET-MAD (PET-MAD-S 1.6, learned from r²SCAN without spin), with D3(BJ) added. From 1 choice of reacting atoms it relaxed 95 poses with the bonds half made, tried to climb from 1 of them to saddles, and drove the bonds from 10 other starts, and found 11 paths, repeats included. One of the lowest paths was then tried in DFT. Each saddle has a negative curvature in DFT, and was followed down on both sides. A lower path, or another reaction altogether, may exist.", "zero_point_terms": "They are harmonic, from the vibrations of 10 atoms at and around the reacting bonds, with all the others held. Each is for r²SCAN+rVV10's own states, and needn't suit a method whose value is between others.", "warnings": "The optimiser's points go through the program's interface for dynamics, which can warn of a trajectory's energy whenever the search jumps to an unrelated structure. A real change of electronic state at a given structure shows against its single point, and is then listed as a doubt."}, "known_errors": ["This sort of step missed our check against measurements. Against 6 measured barriers to the desorption of H₂ from Si, Ge and diamond, and of HCl and HBr from Ge, with zero-point terms added and the lowest of our mechanisms for each, r²SCAN+rVV10 was off by 0.33 eV on average (15% of their mean size), and too high in 4. On the same structures the error was 0.34 eV (15%) in HSE06-D3(BJ), 0.43 eV (19%) in rev-vdW-DF2, 0.49 eV (21%) in RPBE. Of 8 differences over 0.3 eV between those cases, r²SCAN+rVV10 had the right sign in 8, and was off by 0.63 eV (39%) on average. Most of the references rest on desorption peaks with an assumed prefactor, and are uncertain by about 15%. The largest misses, on diamond, are each for one mechanism. ", "In 94 random steps of this kind, a second search with two to four times the tries found a path more than 0.1 eV lower, or one with no barrier, in 6, where barriers averaged 1.0 eV. Six slower ones hadn't ended, and neither search can find a mechanism that wasn't among its routes.", "On our structures, mostly of non-metals, VASP's single points repeated 133 of r²SCAN+rVV10's barriers to 0.008 eV on average (1% of their mean size), and 159 reaction energies to 0.012 eV (1%). A finer k-mesh moved such values by under 0.01 eV on average (under 1%), and by 0.17 eV at most.", "Energies are electronic ones, extrapolated to no smearing, with no zero-point, thermal or entropy terms and no spin–orbit coupling. They hold for this slab and coverage, and the slab's size wasn't varied for this case."], "reacting_bonds": {"site_and_mechanism": "the two groups join and leave", "bonds_to_form": ["H73–H74"], "bonds_to_break": ["In8–H73", "As10–H74"]}, "outcome": "One saddle was found on the path.", "values": [{"quantity": "barrier", "definition": "The energy of the saddle less that of the surface before the step.", "eV": {"r²SCAN+rVV10": 0.61, "HSE06-D3(BJ)": 0.7, "rev-vdW-DF2": 0.5, "RPBE": 0.52, "ωB97M-V": 0.99}, "agreement": "The slab's 4 methods with dispersion span 0.49 eV, or 80% of r²SCAN+rVV10's value.", "zero_point_term_to_add_eV": {"r²SCAN+rVV10": -0.09}}, {"quantity": "reverse barrier", "definition": "The energy of the saddle less that of the path's end.", "eV": {"r²SCAN+rVV10": 1.1, "HSE06-D3(BJ)": 1.17, "rev-vdW-DF2": 1.06, "RPBE": 1.14, "ωB97M-V": 1.43}, "agreement": "The slab's 4 methods with dispersion span 0.37 eV, or 34% of r²SCAN+rVV10's value.", "zero_point_term_to_add_eV": {"r²SCAN+rVV10": -0.05}}, {"quantity": "reaction energy", "definition": "The energy of the products apart less that of the surface before the step. It's negative where the step releases energy. The surface after is the lowest of 2 relaxed forms.", "eV": {"r²SCAN+rVV10": -0.4, "HSE06-D3(BJ)": -0.36, "rev-vdW-DF2": -0.5, "RPBE": -0.66, "ωB97M-V": -0.34}, "agreement": "The slab's 4 methods with dispersion agree on the sign, and span 0.16 eV, or 40% of r²SCAN+rVV10's value. RPBE, without dispersion, has the same sign as r²SCAN+rVV10.", "zero_point_term_to_add_eV": {"r²SCAN+rVV10": -0.09}}, {"quantity": "reaction energy before anything leaves", "definition": "The energy of the path's end less that of the surface before the step.", "eV": {"r²SCAN+rVV10": -0.48, "HSE06-D3(BJ)": -0.47, "rev-vdW-DF2": -0.56, "RPBE": -0.62, "ωB97M-V": -0.45}, "agreement": "The slab's 4 methods with dispersion agree on the sign, and span 0.11 eV, or 23% of r²SCAN+rVV10's value. RPBE, without dispersion, has the same sign as r²SCAN+rVV10.", "zero_point_term_to_add_eV": {"r²SCAN+rVV10": -0.04}}, {"quantity": "desorption energy of what leaves", "definition": "The energy of the products apart less that of the path's end. It includes the surface's relaxation afterwards, and no barrier to it was searched for.", "eV": {"r²SCAN+rVV10": 0.08, "HSE06-D3(BJ)": 0.11, "rev-vdW-DF2": 0.06, "RPBE": -0.04, "ωB97M-V": 0.11}, "agreement": "The slab's 4 methods with dispersion agree on the sign, and span 0.05 eV. RPBE, without dispersion, has the opposite sign to r²SCAN+rVV10.", "zero_point_term_to_add_eV": {"r²SCAN+rVV10": -0.05}}], "rate_constants": {"about": "log₁₀ of rates in s⁻¹ over one saddle at one site, by harmonic transition-state theory. Each takes its method's energies, and r²SCAN+rVV10's quantum vibrations of the atoms that the zero-point terms cover, with those under 50 cm⁻¹ raised to that. The spread is that of the methods with dispersion. It isn't the whole error, since tunnelling, other paths, anharmonic motion and the other atoms' entropy are left out. None is given where a barrier is too low for the theory, or from a molecule that the method binds by under 3kT. They haven't been checked against measurements, and aren't rates of growth or etching.", "tables": [{"of": "From the surface before the step over the saddle.", "rates": [{"celsius": 400, "log10_per_second": {"r²SCAN+rVV10": 8.7, "HSE06-D3(BJ)": 8.1, "rev-vdW-DF2": 9.6, "RPBE": 9.4, "ωB97M-V": 5.9}, "spread_in_decades": 3.7}, {"celsius": 550, "log10_per_second": {"r²SCAN+rVV10": 9.5, "HSE06-D3(BJ)": 8.9, "rev-vdW-DF2": 10.2, "RPBE": 10.0, "ωB97M-V": 7.2}, "spread_in_decades": 3.0}, {"celsius": 700, "log10_per_second": {"r²SCAN+rVV10": 10.0, "HSE06-D3(BJ)": 9.5, "rev-vdW-DF2": 10.6, "RPBE": 10.5, "ωB97M-V": 8.1}, "spread_in_decades": 2.5}]}]}, "states": {"about": "All of these are r²SCAN+rVV10's, unless a key names another method. An atom's number is its place in the cell, and a bonded neighbour is any atom within about 1.3 times the sum of the covalent radii, which at a saddle can be a mere contact. Energies count from the surface before the step, with any arriving gas far away. An imaginary wavenumber is from DFT's curvature along a direction that the optimiser's model gave, so its size is a lower limit. Stiff vibrations are the harmonic ones above 1300 cm⁻¹, of the atoms around the reacting bonds alone. A slab's gap and edges are those of the whole thin slab at its k-points, surface states and underside included, so they aren't the material's own. Those points omit Γ, so they can overstate even the slab's gap, and serve only to compare states. Where a molecule has no bound empty level, its LUMO is a state of its box. The dipole is the whole cell's, and is positive where its positive end is on top.", "in_order": [{"state": "the surface before the step", "is": "a minimum", "energy_eV": 0.0, "lengths_Å": {"H73–H74": 3.48, "In8–H73": 1.74, "As10–H74": 1.51}, "stiff_vibrations_per_cm": [1711, 2193], "bonded_neighbours_Å": {"In8": "H73 1.74, As5 2.67, As4 2.68, As20 2.69", "As10": "H74 1.51, In2 2.66, In1 2.66, In22 2.70", "H73": "In8 1.74", "H74": "As10 1.51"}, "bader_charges_e": {"In8": 0.87, "As10": -0.38, "H73": -0.37, "H74": -0.2}, "gap_eV": {"r²SCAN+rVV10": 1.73, "HSE06-D3(BJ)": 2.08}, "band_edges_from_the_vacuum_eV": {"r²SCAN+rVV10": {"highest_filled": -5.36, "lowest_empty": -3.63}, "HSE06-D3(BJ)": {"highest_filled": -5.52, "lowest_empty": -3.44}}, "dipole_e_Å": 0.08}, {"state": "the path's start", "is": "a minimum", "energy_eV": 0.0, "lengths_Å": {"H73–H74": 3.47, "In8–H73": 1.74, "As10–H74": 1.51}}, {"state": "the saddle", "is": "a saddle", "energy_eV": 0.61, "lengths_Å": {"H73–H74": 1.3, "In8–H73": 1.91, "As10–H74": 1.69}, "angles_deg": {"In8–H73–H74": 144, "As10–H74–H73": 162}, "imaginary_wavenumber_per_cm": 1039, "stiff_vibrations_per_cm": [1375], "bonded_neighbours_Å": {"In8": "H73 1.91, As20 2.63, As4 2.66, As5 2.73", "As10": "H74 1.69, In2 2.63, In22 2.68, In1 2.70", "H73": "In8 1.91", "H74": "As10 1.69"}, "bader_charges_e": {"In8": 0.84, "As10": -0.58, "H73": -0.33, "H74": 0.01}, "gap_eV": {"r²SCAN+rVV10": 1.57, "HSE06-D3(BJ)": 1.91}, "dipole_e_Å": 0.14}, {"state": "the path's end", "is": "a minimum", "energy_eV": -0.48, "lengths_Å": {"H73–H74": 0.75, "In8–H73": 2.9, "As10–H74": 3.65}, "stiff_vibrations_per_cm": [4333], "bonded_neighbours_Å": {"In8": "As20 2.60, As4 2.61, As5 2.61", "As10": "In2 2.61, In1 2.61, In22 2.66", "H73": "H74 0.75", "H74": "H73 0.75"}, "bader_charges_e": {"In8": 0.76, "As10": -0.69, "H73": -0.01, "H74": 0.01}, "gap_eV": {"r²SCAN+rVV10": 1.8, "HSE06-D3(BJ)": 2.14}, "dipole_e_Å": 0.16}, {"state": "the surface after the step", "is": "a minimum", "bonded_neighbours_Å": {"In8": "As20 2.60, As5 2.61, As4 2.61", "As10": "In1 2.61, In2 2.61, In22 2.65"}, "bader_charges_e": {"In8": 0.74, "As10": -0.68}, "gap_eV": {"r²SCAN+rVV10": 1.79, "HSE06-D3(BJ)": 2.13}, "band_edges_from_the_vacuum_eV": {"r²SCAN+rVV10": {"highest_filled": -5.36, "lowest_empty": -3.57}, "HSE06-D3(BJ)": {"highest_filled": -5.51, "lowest_empty": -3.38}}, "dipole_e_Å": 0.12}, {"state": "the leaving gas", "is": "a molecule of H₂", "lengths_Å": {"H73–H74": 0.74}, "stiff_vibrations_per_cm": [4428], "bonded_neighbours_Å": {"H73": "H74 0.74", "H74": "H73 0.74"}, "bader_charges_e": {"H73": 0.0, "H74": 0.0}, "homo_lumo_gap_eV": {"r²SCAN+rVV10": 10.91, "HSE06-D3(BJ)": 11.49}}]}, "structures": {"about": "Positions in Å of the reacting groups and the atoms that hold them, with the vacuum along +z. The slab is periodic in its plane, so two bonded atoms may be printed a cell apart. The minima and saddles are r²SCAN+rVV10's.", "the path's start": "In1 -0.26 11.77 15.51; In2 4.57 11.78 15.53; As4 2.18 4.23 16.33; As5 6.41 4.24 16.31; In8 4.29 5.87 16.16; As10 2.16 10.70 15.81; As20 4.31 7.40 13.94; In22 2.21 8.92 13.77; H73 4.27 7.03 17.46; H74 2.16 9.75 16.98", "the saddle": "In1 -0.06 11.51 15.58; In2 4.54 11.62 15.52; As4 2.12 4.32 16.32; As5 6.23 4.51 16.36; In8 4.06 6.11 15.96; As10 2.32 10.30 16.03; As20 4.33 7.47 13.72; In22 2.22 8.98 13.69; H73 3.46 7.70 16.84; H74 2.83 8.83 16.67", "the path's end": "In1 0.00 11.62 15.56; In2 4.30 11.63 15.55; As4 2.15 4.25 16.28; As5 6.45 4.25 16.28; In8 4.30 5.55 15.57; As10 2.15 10.33 16.28; As20 4.30 7.51 13.86; In22 2.15 9.04 13.95; H73 4.52 7.07 18.03; H74 4.14 7.62 17.70"}, "run_times": ["relaxations with the learned potential PET-MAD and D3(BJ) (74 atoms): 28 s on 8 vCPUs (AMD EPYC).", "search for the step's paths with the learned potential PET-MAD and D3(BJ) (74 atoms): 340 s on 16 vCPUs (AMD EPYC).", "r²SCAN+rVV10 relaxation in our DFT code, with the learned potential PET-MAD choosing the steps, 3 runs (72 to 74 atoms): 80 to 222 s each on 16 vCPUs (Intel Xeon).", "r²SCAN+rVV10 single point in our DFT code, with a search for lower electronic states, 7 runs (72 to 74 atoms): 105 to 326 s each on 16 vCPUs (AMD EPYC, AMD EPYC 9755, Intel Xeon).", "r²SCAN+rVV10 search for saddles and their ends in our DFT code, with the learned potential PET-MAD choosing the steps (74 atoms): 935 s on 16 vCPUs (Intel Xeon).", "r²SCAN+rVV10 relaxation of a molecule in our DFT code, with the learned potential PET-MAD choosing the steps (2 atoms): 23 s on 8 vCPUs (Intel Xeon).", "r²SCAN+rVV10 single point of a molecule in our DFT code, with a search for lower electronic states (2 atoms): 34 s on 8 vCPUs (Intel Xeon).", "rev-vdW-DF2 single point of a molecule in our DFT code, with a search for lower electronic states (2 atoms): 12 s on 8 vCPUs (AMD EPYC).", "RPBE single point of a molecule in our DFT code, with a search for lower electronic states (2 atoms): 7 s on 8 vCPUs (AMD EPYC).", "HSE06-D3(BJ) single point of a molecule in our DFT code, with a search for lower electronic states (2 atoms): 11 s on 8 vCPUs (AMD EPYC).", "ωB97M-V single point of a molecule in our DFT code, with a search for lower electronic states (2 atoms): 35 s on 8 vCPUs (AMD EPYC).", "rev-vdW-DF2 single point in our DFT code, with a search for lower electronic states (74 atoms): 129 s on 16 vCPUs (AMD EPYC).", "RPBE single point in our DFT code, with a search for lower electronic states (74 atoms): 161 s on 16 vCPUs (Intel Xeon).", "HSE06-D3(BJ) single point in our DFT code, with a search for lower electronic states (74 atoms): 30 s on one H100.", "ωB97M-V single point in our DFT code, with a search for lower electronic states (74 atoms): 70 s on one H100.", "rev-vdW-DF2 single points on 3 structures in our DFT code, with a search for lower electronic states (74 atoms): 355 s on 16 vCPUs (AMD EPYC).", "RPBE single points on 3 structures in our DFT code, with a search for lower electronic states (74 atoms): 309 s on 16 vCPUs (AMD EPYC).", "HSE06-D3(BJ) single points on 3 structures in our DFT code, with a search for lower electronic states (74 atoms): 74 s on one H100.", "ωB97M-V single points on 3 structures in our DFT code, with a search for lower electronic states (74 atoms): 203 s on one H100.", "r²SCAN+rVV10 force constants by finite differences in our DFT code, 4 runs (72 to 74 atoms): 670 to 1,627 s each on 16 vCPUs (AMD EPYC, Intel Xeon).", "r²SCAN+rVV10 force constants by finite differences in our DFT code (2 atoms): 27 s on 8 vCPUs (AMD EPYC)."]}